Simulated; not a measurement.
{"film": "amorphous In–Zn oxide (In:Zn = 5:1)", "defect": "one H in an oxygen vacancy", "method": "Plane-wave PAW DFT in VASP 6.6.1, with the potentials In_d, Ga_d_GW, Zn, O and H, at 450 eV, in a periodic amorphous cell of about 72 metal atoms, made self-consistent at the one k-point (¼, ¼, ¼). Each run begins with a rough one in PBEsol, which in a charged cell gives a BRMIX warning, as it starts from neutral atoms. Every run is a single point at a structure that r²SCAN relaxed in our DFT code, in a cell that a learned potential had quenched. A defect's structure is a minimum from a search about one site. It needn't be the lowest there, nor its charge the stable one. The cell has one defect for about 100 O, and a uniform background cancels any charge. Its O are matched to the perfect film's by the least movement, which also names any vacant site, and a distance from the defect is from the nearest of that site and its H. r²SCAN and LAK are meta-GGAs, and HSE06 is a screened hybrid. A shift is a core electron's binding energy, as XPS sees it, less its element's mean in the perfect cell. An initial-state shift has no hole, and is that of the depth of r²SCAN's 1s level, for the metals too. A shift with the hole comes from the cost in total energy of taking an electron from one atom's O 1s, In 3d, Ga 2p or Zn 2p shell and out of the cell, while the valence electrons relax, without spin, and the atoms and the other core electrons are held. That cost less the 1s level's depth is set against its mean over eight O, or two atoms of that metal, drawn at random from the perfect cell, and the difference is added to the initial-state shift. A defect's cell is aligned with the perfect one on the levels of the half of the atoms that lie furthest from the defect. The atoms described are any hydroxyl's O, the nearest metal to any H on metal and, where electrons are trapped, the nearby metal or pair of metals whose spheres gain most s electrons in r²SCAN. Beside an H, those must also match the metals that hold the electrons in our DFT code. If that leaves no O or no metal, the most changed one is added, which is that within 4 Å whose 1s level the defect moves most, up or down. In, Ga and Zn count as bonded to O within 2.65, 2.35 and 2.5 Å, and to H within 2.45, 2.2 and 2.25, and H to O within 1.3.", "film's_making": "The film is modelled by 7 cubic, periodic and stoichiometric cells of 174 atoms, with no surface and no hydrogen of their own. A learned potential cooled each from a melt, at 30 K/ps from 1,900 to 700 K, at no pressure. Most compositions were cooled more slowly, but those like this one then tend to crystallise. 1 more of this film's cells was dropped for beginning to crystallise. r²SCAN relaxed the cells to zero pressure, though a cube keeps a shear stress of about 1 GPa, and aged them: it put a vacancy (neutral, and +2) or a proton at each O, or a hydride beside each metal atom, relaxed, undid that and relaxed again, and kept any form that was over 0.04 eV lower with no O–O or metal–metal bond. A wider search can still find lower ones. A sputtered or ALD film isn't made so, and its structure may differ.", "known_errors": "An initial-state shift can have the wrong sign beside a defect: in our first 450 or so defects, r²SCAN's hole added 0.4 to 1.0 eV at a hydroxyl, and took 0.3 to 1.0 eV from a metal with trapped electrons, 0.2 ± 0.1 from a hydride's metal and 0.1 ± 0.2 from an O beside a vacancy. Beside a charged defect that was alone, with no free carriers, the shifts would be roughly 0.2 eV higher for each positive charge and lower for each negative one, which can be 100% of them, and that isn't added. The few drawn atoms leave the zero of the shifts with a hole unsure by about 0.04 eV, or 8% of a shift of 0.5 eV. In five defects' cells, a cutoff of 600 eV or four k-points moved r²SCAN's shifts by at most 0.01 eV, or 2% of their mean size. Between gases, such shifts were within about 5% of those of PySCF with all electrons, though each metal had only two or three gases. No larger cell was tried, and no second code has repeated a film.", "lab_check": "Against hydroxyls' measured O 1s shifts in eight crystalline hydroxides and oxyhydroxides, r²SCAN's were 14% (0.16 eV) off on average, mostly too small, which passes our bar of 25%. LAK's and HSE06's were 12% off. In amorphous InGaZnO₄, ZnGa₂O₄ and ZnAl₂O₄, seven separations of O 1s from a metal's line, less the same in that metal's own oxide, were 92% (0.23 eV) off in r²SCAN, which misses that bar, though the sources themselves scatter by 0.1 to 0.3 eV. The shifts of metal–metal bonds in GaSe and InSe had the right sign and were 33% too small, but are too few for a test. No shift at a vacancy or a hydride was checked.", "series": "XPS shifts: single H atoms in oxygen vacancies in amorphous In–Zn oxide (In:Zn = 5:1)", "cell": {"name": "cell 4, site 96", "atoms_with_no_defect": "In60 Zn12 O102", "side_Å": 13.25, "film's_density_g/cm³": 6.63}, "charge": "+1", "hydrogen_is": "H on metal", "metals_about_the_vacant_site_in_the_perfect_film": "In4", "atoms_within_4_Å_of_the_defect_or_described_below,_by_their_numbers_in_this_cell,_xyz_in_Å": "the vacant site: 0.11 0.07 -0.30; H 173: 0.00 0.00 0.00; In 38: 0.15 -1.31 1.20; In 31: -0.42 2.14 0.70; O 131: 0.86 2.30 -0.94; In 11: 2.44 0.58 -1.11; In 50: 0.04 -1.09 -2.78; O 153: -2.00 -1.66 0.99; O 109: 1.22 1.74 1.95; O 123: 2.78 -0.52 0.67; O 132: -2.37 1.82 -0.03; O 152: 1.45 0.47 -2.96; O 84: 0.56 -2.69 -1.48; O 119: -2.02 -1.19 -2.20; Zn 71: -2.69 0.63 -1.59; In 39: -2.87 0.31 1.50; O 108: 0.15 -0.63 3.21; O 124: -1.57 1.73 2.56; O 102: -1.68 1.49 -2.95; O 146: 1.11 -3.05 1.62; In 44: -0.34 3.10 -2.50", "atoms": [{"line": "O 1s of atom 152", "is": "the most changed O within 4 Å", "neighbours_(and_how_many_O_each_metal_has)": "In at 2.10 Å (5 O), Zn at 2.10 Å (4 O), In at 2.11 Å (6 O), In at 2.40 Å (6 O)", "from_the_defect_Å": 3.01, "in_the_perfect_film": "Zn at 2.03 Å (4 O), In at 2.15 Å (6 O), In at 2.15 Å (6 O), In at 2.39 Å (6 O)", "moved_from_there_Å": 0.05, "initial-state_shift_in_r²SCAN_eV": 0.3, "of_which_the_change_from_the_perfect_film_eV": 0.45, "shift_with_the_hole_eV": {"r²SCAN": 0.23, "LAK": 0.21, "HSE06": 0.24}}, {"line": "In 3d of atom 38", "is": "the nearest metal to an H on metal", "neighbours": "O at 2.03, 2.12 and 2.19 Å; H at 1.78 Å; nearest metal Zn at 3.30 Å", "from_the_defect_Å": 1.78, "in_the_perfect_film": "O at 2.04, 2.05, 2.13 and 2.17 Å; nearest metal Zn at 3.32 Å", "moved_from_there_Å": 0.09, "initial-state_shift_in_r²SCAN_eV": 0.66, "of_which_the_change_from_the_perfect_film_eV": 0.31, "shift_with_the_hole_eV": {"r²SCAN": 0.44, "LAK": 0.45, "HSE06": 0.48}}], "other_atoms_within_4_Å": {"columns": "the atom (and its neighbours), its distance from the defect in Å, its initial-state shift in r²SCAN, and the change in that from the perfect film, in eV", "rows": ["In 31 (5 O and 1 H, was 6 O) 2.29 0.11 0.25", "O 131 (In4) 2.44 0.19 0.43", "In 11 (5 O, was 6 O) 2.53 0.39 0.38", "In 50 (6 O) 2.74 0.58 0.42", "O 153 (In4) 2.78 0.30 0.02", "O 109 (In4) 2.88 0.27 0.15", "O 123 (In3) 2.90 0.11 0.27", "O 132 (In3Zn) 2.99 0.21 0.17", "O 84 (In3Zn, was In3) 3.03 0.04 0.26", "O 119 (In3Zn) 3.12 0.30 0.14", "Zn 71 (4 O, was 5 O) 3.13 0.18 -0.07", "In 39 (6 O) 3.25 0.67 0.10", "O 108 (In3) 3.28 -0.04 -0.01", "O 124 (In4) 3.46 0.00 0.03", "O 102 (In2Zn, was In3Zn) 3.50 -0.49 -0.17", "O 146 (In2Zn) 3.63 0.35 -0.04", "In 44 (5 O) 3.78 -0.09 0.06"]}, "initial-state_shifts_in_r²SCAN_of_the_cell's_101_O": {"mean_change_from_the_perfect_film_of_the_12_within_4_Å_eV": 0.14, "greatest_eV": {"here": 0.93, "at_the_same_sites_in_the_perfect_film": 0.88}, "number_over_+0.8_eV": {"here": 1, "at_the_same_sites_in_the_perfect_film": 1}}, "rough_addition_to_the_shifts_beside_the_defect_if_it_were_alone,_with_no_background_or_free_carriers,_as_a_point_charge_in_the_film's_calculated_static_permittivity_eV": 0.16, "mean_seconds_for_one_hole_on_16_vCPUs,_with_the_last_two_starting_from_r²SCAN's_orbitals": {"the start in PBEsol": 240, "r²SCAN": 321, "LAK": 438, "HSE06": 2062}, "run_times": ["r²SCAN ground state, with core levels and field gradients, in VASP, 2 runs (174 atoms): 462 to 573 s each on 16 vCPUs (Intel Xeon).", "single points with a core hole in r²SCAN, then LAK, then HSE06, in VASP, 2 runs (174 atoms): 2,395 to 3,731 s each on 16 vCPUs (AMD EPYC, Intel Xeon).", "LAK ground state, with core levels and field gradients, in VASP (174 atoms): 818 s on 16 vCPUs (Intel Xeon).", "HSE06 ground state, with core levels and field gradients, in VASP (174 atoms): 2,848 s on 16 vCPUs (AMD EPYC)."]}